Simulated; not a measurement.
{"formula": "C6H12CaO14P2", "space_group": "P-1", "property": "effective masses", "method": {"name": "r²SCAN+rVV10 without spin–orbit coupling or phonons, as the bare bands' conductivity masses, averaged over each edge's carriers at 300 K", "program": "The DFT code and BoltzTraP2 26.3.1"}, "notes": ["A carrier's mass is the harmonic mean over directions.", "The distance to the next band is the least at one k-point, among the states within 0.1 eV of the edge.", "A density-of-states mass gives the effective density of states at 300 K, and can lie under the conductivity mass where a band isn't parabolic.", "Values are capped at 50 mₑ. A heavier mass is only rough, and the interpolation's noise can make it far too light.", "Coordinates of k are in the reciprocal axes of the conventional cell.", "The remaining notes are on the crystal's structure and ground state.", "The gap in r²SCAN+rVV10 is typically 20 to 30% too narrow, by our tests."], "caution": "Some of these results are doubtful; see the notes after them.", "structure": {"cell": {"a": 5.369, "b": 5.566, "c": 11.431, "alpha": 82.79, "beta": 86.62, "gamma": 85.11}, "sites": [["Ca", "1a", 0, 0, 0], ["H", "2i", 0.0229, 0.0551, 0.6044], ["H", "2i", 0.2432, 0.0128, 0.2893], ["H", "2i", 0.2581, 0.185, 0.7655], ["H", "2i", 0.4061, 0.802, 0.8154], ["H", "2i", 0.4495, 0.1596, 0.866], ["H", "2i", 0.4918, 0.7077, 0.4874], ["C", "2i", 0.0042, 0.6893, 0.6681], ["C", "2i", 0.0787, 0.077, 0.339], ["C", "2i", 0.2285, 0.6035, 0.5985], ["P", "2i", 0.2791, 0.4672, 0.1462], ["O", "2i", 0.0987, 0.5001, 0.2642], ["O", "2i", 0.1769, 0.2907, 0.0784], ["O", "2i", 0.2978, 0.7259, 0.0924], ["O", "2i", 0.2903, 0.3841, 0.5988], ["O", "2i", 0.3079, 0.0821, 0.837], ["O", "2i", 0.3481, 0.776, 0.5378], ["O", "2i", 0.4587, 0.6294, 0.8049]], "relaxed_in": "r²SCAN+rVV10", "starting_structure": "a measured one from the Crystallography Open Database"}, "values": {"electron_mass_mₑ": 3.6, "electron_masses_by_direction_mₑ": {"at 17° from [1−10]": 1.5, "at 15° from [110]": 6.3, "normal to the ab plane": "over 50"}, "electron_density_of_states_mass_mₑ": 4.5, "effective_density_of_conduction_states_at_300_K_per_cm3": 2.4e+20, "conduction_bottom_at": "zone-boundary point k = (0.5, 0, 0)", "distance_to_the_next_conduction_band_eV": 0.37, "hole_mass_mₑ": 27, "hole_masses_by_direction_mₑ": {"at 8° from b": 17, "at 10° from the normal to the bc plane": 27, "at 4° from the normal to the ab plane": "over 50"}, "hole_density_of_states_mass_mₑ": 20, "effective_density_of_valence_states_at_300_K_per_cm3": 2.2e+21, "valence_top_at": "near k = (−0.13, 0.4, 0.46)", "distance_to_the_next_valence_band_eV": 0.01}, "ground_state": {"method": "r²SCAN+rVV10", "program": "dft", "energy_above_hull_meV_per_atom": 133, "magnetic_order": "none"}, "notes_on_the_results": {"notes": ["Electrons, whose edge lies at the zone-boundary point k = (0.5, 0, 0): 1.51 mₑ at 17° from [1−10], 6.29 at 15° from [110] and 91 normal to the ab plane, with a harmonic mean of 3.61. Their density-of-states mass, with all bands and valleys, is 4.48 mₑ. At the edge's own wavevector, the next band lies 0.52 eV higher. Among the states within 0.1 eV of the edge, that vertical distance falls to about 0.37 eV.", "Holes, whose edge lies at a point near k = (−0.13, 0.4, 0.46): 17.2 mₑ at 8° from b, 26.7 at 10° from the normal to the bc plane and 69 at 4° from the normal to the ab plane, with a harmonic mean of 27.3. Their density-of-states mass, with all bands and valleys, is 19.6 mₑ. At the edge's own wavevector, the next band lies 0.10 eV lower. Among the states within 0.1 eV of the edge, that vertical distance falls to about 0.01 eV.", "A check of the slopes at some points suggests that the interpolation makes the holes about 8% too heavy.", "The remaining notes are on the crystal's structure and ground state.", "Its volume ends 7% smaller than in the measured structure from which it began. The calculation leaves out thermal and zero-point expansion."], "on_the_method": {"known_error": "We have no test on bands as narrow as its electrons' and holes', whose masses depend strongly on the functional, and whose real carriers often hop as small polarons."}}, "run_times": {"this_property": ["r²SCAN+rVV10 single point with band energies, 6 runs (35 atoms, 32 k-points): from 7 s (bands at 1 k-point) to 42 s (bands at 320 k-points) on 16 vCPUs (AMD EPYC), summing to 2.0 min.", "BoltzTraP2, band interpolation and Boltzmann transport (35 atoms, 4 bands, 535 irreducible k-points): 6 s on 4 vCPUs (Intel Xeon).", "Together these used 32 vCPU-minutes."]}}